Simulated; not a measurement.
{"film": "amorphous In–Ga–Zn oxide (In:Ga:Zn = 4:1:1)", "defect": "one added H", "method": "Plane-wave PAW DFT in VASP 6.6.1, with the potentials In_d, Ga_d_GW, Zn, O and H, at 450 eV, in a periodic amorphous cell of about 72 metal atoms, made self-consistent at the one k-point (¼, ¼, ¼). Each run begins with a rough one in PBEsol, which in a charged cell gives a BRMIX warning, as it starts from neutral atoms. Every run is a single point at a structure that r²SCAN relaxed in our DFT code, in a cell that a learned potential had quenched. A defect's structure is a minimum from a search about one site. It needn't be the lowest there, nor its charge the stable one. The cell has one defect for about 100 O, and a uniform background cancels any charge. Its O are matched to the perfect film's by the least movement, which also names any vacant site, and a distance from the defect is from the nearest of that site and its H. r²SCAN and LAK are meta-GGAs, and HSE06 is a screened hybrid. A shift is a core electron's binding energy, as XPS sees it, less its element's mean in the perfect cell. An initial-state shift has no hole, and is that of the depth of r²SCAN's 1s level, for the metals too. A shift with the hole comes from the cost in total energy of taking an electron from one atom's O 1s, In 3d, Ga 2p or Zn 2p shell and out of the cell, while the valence electrons relax, without spin, and the atoms and the other core electrons are held. That cost less the 1s level's depth is set against its mean over eight O, or two atoms of that metal, drawn at random from the perfect cell, and the difference is added to the initial-state shift. A defect's cell is aligned with the perfect one on the levels of the half of the atoms that lie furthest from the defect. The atoms described are any hydroxyl's O, the nearest metal to any H on metal and, where electrons are trapped, the nearby metal or pair of metals whose spheres gain most s electrons in r²SCAN. Beside an H, those must also match the metals that hold the electrons in our DFT code. If that leaves no O or no metal, the most changed one is added, which is that within 4 Å whose 1s level the defect moves most, up or down. In, Ga and Zn count as bonded to O within 2.65, 2.35 and 2.5 Å, and to H within 2.45, 2.2 and 2.25, and H to O within 1.3.", "film's_making": "The film is modelled by 7 cubic, periodic and stoichiometric cells of 174 atoms, with no surface and no hydrogen of their own. A learned potential cooled each from a melt, at 10 K/ps from 1,900 to 700 K, at no pressure. 1 more of this film's cells was dropped for beginning to crystallise. r²SCAN relaxed the cells to zero pressure, though a cube keeps a shear stress of about 1 GPa, and aged them: it put a vacancy (neutral, and +2) or a proton at each O, or a hydride beside each metal atom, relaxed, undid that and relaxed again, and kept any form that was over 0.04 eV lower with no O–O or metal–metal bond. A wider search can still find lower ones. A sputtered or ALD film isn't made so, and its structure may differ.", "known_errors": "An initial-state shift can have the wrong sign beside a defect: in our first 450 or so defects, r²SCAN's hole added 0.4 to 1.0 eV at a hydroxyl, and took 0.3 to 1.0 eV from a metal with trapped electrons, 0.2 ± 0.1 from a hydride's metal and 0.1 ± 0.2 from an O beside a vacancy. Beside a charged defect that was alone, with no free carriers, the shifts would be roughly 0.2 eV higher for each positive charge and lower for each negative one, which can be 100% of them, and that isn't added. The few drawn atoms leave the zero of the shifts with a hole unsure by about 0.04 eV, or 8% of a shift of 0.5 eV. In five defects' cells, a cutoff of 600 eV or four k-points moved r²SCAN's shifts by at most 0.01 eV, or 2% of their mean size. Between gases, such shifts were within about 5% of those of PySCF with all electrons, though each metal had only two or three gases. No larger cell was tried, and no second code has repeated a film.", "lab_check": "Against hydroxyls' measured O 1s shifts in eight crystalline hydroxides and oxyhydroxides, r²SCAN's were 14% (0.16 eV) off on average, mostly too small, which passes our bar of 25%. LAK's and HSE06's were 12% off. In amorphous InGaZnO₄, ZnGa₂O₄ and ZnAl₂O₄, seven separations of O 1s from a metal's line, less the same in that metal's own oxide, were 92% (0.23 eV) off in r²SCAN, which misses that bar, though the sources themselves scatter by 0.1 to 0.3 eV. The shifts of metal–metal bonds in GaSe and InSe had the right sign and were 33% too small, but are too few for a test. No shift at a vacancy or a hydride was checked.", "series": "XPS shifts: added H atoms in amorphous In–Ga–Zn oxide (In:Ga:Zn = 4:1:1)", "cell": {"name": "cell 6, site 143", "atoms_with_no_defect": "In48 Ga12 Zn12 O102", "side_Å": 13.17, "film's_density_g/cm³": 6.37}, "charge": "−1", "hydrogen_is": "a hydroxyl", "atoms_within_4_Å_of_the_defect_or_described_below,_by_their_numbers_in_this_cell,_xyz_in_Å": "H 174: 0.00 0.00 0.00; O 91: 0.69 0.69 0.32; O 107: -0.93 -0.98 -0.45; Zn 65: -1.66 0.39 -1.76; In 24: 2.45 -0.32 0.25; In 7: 0.38 1.38 2.28; O 78: -1.71 1.08 1.86; In 30: -2.47 -0.87 1.01; O 151: 1.79 -1.96 -0.96; O 148: -1.11 2.31 -1.20; In 17: -0.13 -2.73 -1.21; O 143: -3.31 0.51 -0.49; O 168: 2.89 0.43 -1.90; O 109: 2.56 1.36 1.98; In 44: -2.60 2.37 0.41; O 171: 2.53 -1.78 1.93; O 112: -1.61 -2.04 2.63; In 27: 1.61 1.95 -2.69; O 172: 0.76 3.46 1.34; O 77: -2.10 -1.29 -2.89; O 141: 0.48 -0.04 3.90; O 105: -0.05 -3.95 0.57; In 4: -0.17 1.39 -4.70", "about_this_form": ["Its H is bonded as at charge +1, and metals nearby trap the two further electrons. Except in Ga-rich films with no In, such forms nearly always lie over their site's form at +1 in HSE06, even with the Fermi level at the conduction edge.", "The film doesn't go back once this defect is undone, so its changes include a lasting rearrangement."], "atoms": [{"line": "O 1s of atom 91", "is": "a hydroxyl's O", "neighbours_(and_how_many_O_each_metal_has)": "In at 2.04 Å (6 O), In at 2.10 Å (6 O); H at 1.025 Å", "from_the_defect_Å": 1.02, "in_the_perfect_film": "Zn at 2.00 Å (5 O), In at 2.03 Å (5 O), In at 2.11 Å (6 O)", "moved_from_there_Å": 3.69, "initial-state_shift_in_r²SCAN_eV": -0.05, "of_which_the_change_from_the_perfect_film_eV": 0.26, "shift_with_the_hole_eV": {"r²SCAN": 0.46, "LAK": 0.56, "HSE06": 0.46}}, {"line": "In 3d of atom 4", "is": "a metal with a share of the trapped electrons", "neighbours": "O at 2.06, 2.15 and 2.15 Å; nearest metal In at 2.74 Å", "from_the_defect_Å": 4.9, "in_the_perfect_film": "O at 2.10, 2.11, 2.13, 2.15, 2.23 and 2.41 Å; nearest metal In at 3.16 Å", "moved_from_there_Å": 0.9, "s_electrons_gained_in_r²SCAN": 0.13, "initial-state_shift_in_r²SCAN_eV": 0.45, "of_which_the_change_from_the_perfect_film_eV": 0.86, "shift_with_the_hole_eV": {"r²SCAN": -0.02, "LAK": -0.06, "HSE06": -0.03}}, {"line": "In 3d of atom 27", "is": "a metal with a share of the trapped electrons", "neighbours": "O at 2.10, 2.13 and 2.14 Å; nearest metal In at 2.74 Å", "from_the_defect_Å": 3.69, "in_the_perfect_film": "O at 2.03, 2.06, 2.12, 2.28 and 2.47 Å; nearest metal In at 3.16 Å", "moved_from_there_Å": 0.47, "s_electrons_gained_in_r²SCAN": 0.12, "initial-state_shift_in_r²SCAN_eV": 0.44, "of_which_the_change_from_the_perfect_film_eV": 0.31, "shift_with_the_hole_eV": {"r²SCAN": -0.02, "LAK": -0.07, "HSE06": -0.03}}], "other_atoms_within_4_Å": {"columns": "the atom (and its neighbours), its distance from the defect in Å, its initial-state shift in r²SCAN, and the change in that from the perfect film, in eV", "rows": ["O 107 (In2Zn, was In3Zn) 1.43 -0.21 -0.28", "Zn 65 (5 O) 2.45 0.19 0.44", "In 24 (6 O) 2.48 -0.05 -0.02", "In 7 (6 O, was 5 O) 2.69 -0.17 -0.22", "O 78 (In4) 2.75 0.05 -0.30", "In 30 (6 O) 2.80 -0.33 -0.25", "O 151 (In4) 2.82 -0.06 0.03", "O 148 (In3Zn) 2.83 -0.18 0.03", "In 17 (4 O, was 6 O) 2.99 0.56 -0.10", "O 143 (In3Zn, was In3Zn2) 3.38 -0.27 -0.22", "O 168 (In4) 3.49 0.20 0.18", "O 109 (In4, was In3) 3.51 -0.10 0.15", "In 44 (6 O) 3.54 -0.25 0.07", "O 171 (In4) 3.65 0.43 0.35", "O 112 (In2Ga) 3.69 0.16 0.08", "O 172 (In4, was In3) 3.79 -0.08 0.65", "O 77 (InZn3) 3.80 -0.04 0.20", "O 141 (In3Zn) 3.93 0.10 0.08", "O 105 (In2GaZn) 3.99 0.60 0.10"]}, "initial-state_shifts_in_r²SCAN_of_the_cell's_101_O_other_than_a_hydroxyl's": {"mean_change_from_the_perfect_film_of_the_13_within_4_Å_eV": 0.08, "greatest_eV": {"here": 0.88, "at_the_same_sites_in_the_perfect_film": 0.69}, "number_over_+0.8_eV": {"here": 1, "at_the_same_sites_in_the_perfect_film": 0}}, "rough_addition_to_the_shifts_beside_the_defect_if_it_were_alone,_with_no_background_or_free_carriers,_as_a_point_charge_in_the_film's_calculated_static_permittivity_eV": -0.19, "mean_seconds_for_one_hole_on_16_vCPUs,_with_the_last_two_starting_from_r²SCAN's_orbitals": {"the start in PBEsol": 220, "r²SCAN": 369, "LAK": 482, "HSE06": 2171}, "run_times": ["r²SCAN ground state, with core levels and field gradients, in VASP, 2 runs (174 to 175 atoms): 727 to 996 s each on 16 vCPUs (AMD EPYC).", "single points with a core hole in r²SCAN, then LAK, then HSE06, in VASP, 3 runs (175 atoms): 2,894 to 3,934 s each on 16 vCPUs (AMD EPYC, Intel Xeon).", "LAK ground state, with core levels and field gradients, in VASP (175 atoms): 839 s on 16 vCPUs (AMD EPYC).", "HSE06 ground state, with core levels and field gradients, in VASP (175 atoms): 2,644 s on 16 vCPUs (Intel Xeon)."]}